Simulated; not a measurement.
{"formula": "WMoSe3S", "space_group": "P-6m2", "property": "effective masses", "method": {"name": "r²SCAN+rVV10 without spin–orbit coupling or phonons, as the bare bands' conductivity masses, averaged over each edge's carriers at 300 K", "program": "The DFT code and BoltzTraP2 26.3.1", "known_error": "In our tests against HSE06 with spin–orbit coupling, r²SCAN's mean masses were 8% off for the electrons of 12 semiconductors and 13% off for the holes of nine, which were mostly too light."}, "notes": ["A carrier's mass is the harmonic mean over directions.", "The distance to the next band is the least at one k-point, among the states within 0.1 eV of the edge.", "Spin–orbit coupling on its heavy atoms can change the masses markedly.", "Values are capped at 50 mₑ. A heavier mass is only rough, and the interpolation's noise can make it far too light."], "caution": "Some of these results are doubtful; see the notes after them.", "structure": {"cell": {"a": 3.267, "c": 25.942}, "sites": [["W", "1a", 0, 0, 0], ["W", "1b", 0, 0, 0.5], ["Mo", "2h", "1/3", "2/3", 0.2458], ["Se", "2g", 0, 0, 0.1814], ["Se", "2g", 0, 0, 0.3102], ["Se", "2h", "1/3", "2/3", 0.4353], ["S", "2h", "1/3", "2/3", 0.059]], "relaxed_in": "r²SCAN+rVV10", "starting_structure": "a calculated one from the Alexandria database"}, "values": {"electron_mass_mₑ": 0.43, "electron_masses_by_direction_mₑ": {"in the ab plane": 0.29, "along c": "over 50"}, "electron_density_of_states_mass_mₑ": 0.95, "effective_density_of_conduction_states_at_300_K_per_cm3": 2.3e+19, "conduction_bottom_at": "K", "distance_to_the_next_conduction_band_eV": 0.6, "hole_mass_mₑ": 0.92, "hole_masses_by_direction_mₑ": {"in the ab plane": 0.79, "along c": 1.3}, "hole_density_of_states_mass_mₑ": 0.87, "effective_density_of_valence_states_at_300_K_per_cm3": 2e+19, "valence_top_at": "Γ", "distance_to_the_next_valence_band_eV": 0.0}, "ground_state": {"method": "r²SCAN+rVV10", "program": "dft", "energy_above_hull_meV_per_atom": 11, "magnetic_order": "none"}, "notes_on_the_results": {"notes": ["Electrons, whose edge lies at K: 0.29 mₑ in the ab plane and over 100000 along c, with a harmonic mean of 0.43. Their density-of-states mass, with all bands and valleys, is 0.95 mₑ. At the edge's own wavevector, the next band lies 0.66 eV higher. Among the states within 0.1 eV of the edge, that vertical distance falls to about 0.60 eV.", "With spin–orbit coupling the valence top is at K, so the holes' masses may differ from these.", "The remaining notes are on the crystal's structure and ground state.", "The crystal's relaxation began in space group P3m1 with 12 atoms in the primitive cell, and ended within 0.03 Å of the higher symmetry of space group P-6m2.", "At its size, the gap in r²SCAN+rVV10 is typically 20 to 40% too narrow, by our tests, and can be under half the real one."]}, "run_times": {"this_property": ["r²SCAN+rVV10 single point with band energies, 5 runs (12 atoms, 200 k-points): from 12 s (bands at 42 k-points) to 28 s (bands at 320 k-points) on 16 vCPUs (AMD EPYC), summing to 99 s.", "r²SCAN+rVV10 single point with band energies, 2 runs (12 atoms, 200 k-points): 27 s (bands at 1 k-point) and 35 s (bands at 15 k-points) on 4 vCPUs (AMD EPYC).", "BoltzTraP2, band interpolation and Boltzmann transport (12 atoms, 4 bands, 178 irreducible k-points): 24 s on 4 vCPUs (AMD EPYC).", "Together these used 32 vCPU-minutes."]}}